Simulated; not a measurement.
{"formula": "Y(SeO3)Br", "space_group": "Pnma", "property": "relaxed structure and formation energy", "method": {"name": "r²SCAN", "program": "dft", "known_error": "On oxides and halides in our tests, it missed measured formation enthalpies by 0.07 eV per atom and volumes by 1% on average. Its competing phases and elements may have used any of our builds. Put on one zero, their energies agreed within 0.13 meV per atom in nine of ten, but about one magnetic run in fifty ended in another state."}, "notes": ["A learned potential took the relaxation's first steps, and DFT finished it. No distortion of lower symmetry was looked for, except any that an order of spins or orbitals brings, so the crystal may be unstable against one.", "The hull is built from a list of measured and predicted phases of these elements, in the same method. Most of those were relaxed by a learned potential and then loosely by DFT, which in a few left the potential's cell as it was.", "In our tests the cohesive energies of 22 transition metals missed by 0.4 eV per atom on average, and a compound carries its elements' errors in proportion.", "A label such as O1 counts that element's sites, in the structure's order.", "Our list of phases has no other structure of this formula, so none was compared.", "The gap in r²SCAN is typically 20 to 30% too narrow, by our tests."], "values": {"formation_energy_eV_per_atom": -2.117, "energy_above_hull_meV_per_atom": 0, "cohesive_energy_eV_per_atom": 4.87, "band_gap_eV": 4.6, "gap_is_direct": false, "least_direct_gap_eV": 4.64, "density_g_per_cm3": 4.21, "volume_Å3_per_atom": 19.42, "magnetic_order": "none", "dimensions_of_bonding": 3, "is_polar": false, "nearest_neighbours_Å": {"Se–O": 1.68, "Y–O": 2.2, "Y–Br": 2.9}, "neighbours": {"Y": "5 O (1 at 2.20, 2 at 2.27 and 2 at 2.36 Å) and 2 Br at 2.90 Å [YO₅Br₂ pentagonal bipyramid]", "Se": "3 O (1 at 1.68 and 2 at 1.73 Å) [SeO₃ trigonal pyramid]", "Br": "2 Y at 2.90 Å (142° apart)", "O1": "1 Se at 1.68 Å and 1 Y at 2.20 Å", "O2": "1 Se at 1.73 Å and 2 Y at 2.27 and 2.36 Å"}, "shortest_distances_of_other_pairs_Å": {"Y–Se": 3.24, "Y–Y": 3.84}, "lowest_mixture_of_other_formulas": [{"formula": "Y3O2(SeO3)2Br", "space_group": "Pnma", "share_of_atoms": 0.636, "formation_energy_eV_per_atom": -2.537, "structure_is_by_analogy": true}, {"formula": "Y2(SeO3)3", "space_group": "P-1", "share_of_atoms": 0.212, "formation_energy_eV_per_atom": -2.039, "structure_is_by_analogy": true}, {"formula": "SeBr4", "space_group": "C2/c", "share_of_atoms": 0.151, "formation_energy_eV_per_atom": -0.159, "structure_is_by_analogy": true}], "energy_above_that_mixture_meV_per_atom": -46}, "structure": {"cell": {"a": 7.505, "b": 6.911, "c": 8.987}, "sites": [["Y", "4c", 0.1061, 0.25, 0.0285], ["Se", "4c", 0.2198, 0.25, 0.6329], ["Br", "4c", 0.4486, 0.25, 0.1774], ["O", "4c", 0.2545, 0.25, 0.817], ["O", "8d", 0.1351, 0.5728, 0.0715]], "relaxed_in": "r²SCAN", "before_relaxation": {"source": "a guess, made by putting other elements into another crystal's structure, and relaxing or resizing it with learned potentials", "space_group": "Pnma", "cell": {"a": 7.512, "b": 6.919, "c": 8.992}, "sites": [["Y", "4c", 0.1044, 0.25, 0.0285], ["Se", "4c", 0.2184, 0.25, 0.6325], ["Br", "4c", 0.4466, 0.25, 0.1782], ["O", "4c", 0.2526, 0.25, 0.8169], ["O", "8d", 0.1358, 0.5729, 0.0712]]}}, "notes_on_the_results": {"notes": ["Through its 2 Br and 5 O, Y shares edges with 2 Y and 1 Se, and corners with 2 Y and 3 Se. Through its 3 O, Se shares an edge with 1 Y, and corners with 3 Y.", "The formation energy is relative to hcp Y (ferromagnetic in r²SCAN, unlike the real metal; the moments lower that metal by about 40 meV per Y atom), trigonal Se, solid Br₂ and O₂ molecules.", "The relaxed crystal is itself among the listed phases, one built by analogy with a form of YSeClO₃.", "No moments survive from a start with parallel spins.", "The band gap is indirect, from a point near k = (0.25, 0.25, 0) to a point near k = (0.44, 0.39, 0.47). The least direct gap lies at a point near k = (0.29, 0.28, 0.06). Here k is in the reciprocal axes of the conventional cell."]}, "run_times": {"relaxation_and_ground_state": ["The learned potential PET-MAD, first guess at the structure, which DFT may not use (24 atoms): 12 s on 4 vCPUs (AMD EPYC).", "r²SCAN single point (24 atoms, 24 k-points, spin-polarised): 39 s on 4 vCPUs (Intel Xeon).", "r²SCAN single point (24 atoms, 96 k-points): 21 s on 16 vCPUs (Intel Xeon).", "r²SCAN relaxation (24 atoms, 24 k-points, 6 steps): 17 s on 16 vCPUs (Intel Xeon).", "r²SCAN single point with band energies, 3 runs (24 atoms, 24 k-points): from 16 s (bands at 30 k-points) to 24 s (bands at 59 k-points) on 16 vCPUs (Intel Xeon), summing to 59 s.", "Together these used 29 vCPU-minutes."]}}